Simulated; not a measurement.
{"formula": "BaNi9P5", "space_group": "P6_3/mmc", "property": "relaxed structure and formation energy", "method": {"name": "r²SCAN", "program": "dft", "known_error": "On compounds other than oxides and halides in our tests, it missed measured formation enthalpies by 0.06 eV per atom and volumes by 1.6% on average. Its competing phases and elements may have used any of our builds. Put on one zero, their energies agreed within 0.13 meV per atom in nine of ten, but about one magnetic run in fifty ended in another state."}, "notes": ["A learned potential took the relaxation's first steps, and DFT finished it. No distortion of lower symmetry was looked for, except any that an order of spins or orbitals brings, so the crystal may be unstable against one.", "The hull is built from a list of measured and predicted phases of these elements, in the same method. Most of those were relaxed by a learned potential and then loosely by DFT, which in a few left the potential's cell as it was.", "In our tests the cohesive energies of 22 transition metals missed by 0.4 eV per atom on average, and a compound carries its elements' errors in proportion.", "The states at the Fermi level are averaged over about 0.1 eV.", "A label such as Ni1 counts that element's sites, in the structure's order.", "The formation energy is relative to bcc Ba, ferromagnetic fcc Ni and black P (measured enthalpies usually start from red P or else from white P, which lies higher).", "Our list of phases has no other structure of this formula, so none was compared."], "structure": {"cell": {"a": 6.469, "c": 10.806}, "sites": [["Ba", "2a", 0, 0, 0], ["Ni", "6h", 0.2033, 0.4066, 0.25], ["Ni", "12k", 0.4643, 0.9286, 0.6077], ["P", "4f", "1/3", "2/3", 0.0609], ["P", "6h", 0.8245, 0.649, 0.25]], "relaxed_in": "r²SCAN", "before_relaxation": {"source": "a calculated one from the Materials Project", "space_group": "P6_3/mmc", "cell": {"a": 6.467, "c": 10.819}, "sites": [["Ba", "2a", 0, 0, 0], ["Ni", "6h", 0.2033, 0.4066, 0.25], ["Ni", "12k", 0.4644, 0.9288, 0.6075], ["P", "4f", "1/3", "2/3", 0.061], ["P", "6h", 0.8241, 0.6482, 0.25]]}}, "values": {"formation_energy_eV_per_atom": -0.716, "energy_above_hull_meV_per_atom": 0, "cohesive_energy_eV_per_atom": 4.77, "band_gap_eV": 0.0, "states_at_fermi_level_per_eV_per_atom": 0.55, "unenhanced_sommerfeld_coefficient_mJ_per_K2_per_mol_of_atoms": 1.29, "density_g_per_cm3": 6.96, "volume_Å3_per_atom": 13.06, "magnetic_order": "none", "dimensions_of_bonding": 3, "is_polar": false, "nearest_neighbours_Å": {"Ni–P": 2.14, "Ba–P": 3.34}, "neighbours": {"Ba": "6 P at 3.34 Å [6 more P at 3.79 Å]", "Ni1": "4 P (2 at 2.14 and 2 at 2.51 Å, the nearest two 106° apart) and 6 Ni (4 at 2.51 and 2 at 2.52 Å) [NiP₄ tetrahedron, uneven bonds]", "Ni2": "4 P (2 at 2.25, 1 at 2.32 and 1 at 2.34 Å) and 5 Ni (1 at 2.46, 2 at 2.51 and 2 at 2.54 Å)", "P1": "9 Ni (3 at 2.32, 3 at 2.34 and 3 at 2.51 Å)", "P2": "6 Ni (2 at 2.14 and 4 at 2.25 Å) and 2 Ba at 3.34 Å"}, "shortest_distances_of_other_pairs_Å": {"Ba–Ni": 3.46}, "lowest_mixture_of_other_formulas": [{"formula": "BaNi10P6", "space_group": "Cmce", "share_of_atoms": 0.567, "formation_energy_eV_per_atom": -0.684, "structure_is_from": "the Materials Project"}, {"formula": "BaNi8P4", "space_group": "I4/m", "share_of_atoms": 0.433, "formation_energy_eV_per_atom": -0.673, "structure_is_from": "OQMD"}], "energy_above_that_mixture_meV_per_atom": -36}, "measured": ["Measurements find no magnetic order (quoted by Mine et al., arXiv:0805.4305, 2008)."], "notes_on_the_results": {"notes": ["Through its 6 P, Ba shares faces with 2 Ba, edges with 6 Ni, and corners with 24 Ni. Through its 4 P, Ni1 shares edges with 2 Ba and 6 Ni, and corners with 14 Ni (Ni–P–Ni 113 to 177°). Through its 4 P, Ni2 shares edges with 6 Ni, and corners with 4 Ba and 14 Ni (Ni–P–Ni 113 to 177°).", "The relaxed crystal is itself among the listed phases, one from the Materials Project, and the Materials Project or the COD lists a sample in its space group.", "No lower state came from starting with parallel or opposed spins."]}, "run_times": {"relaxation_and_ground_state": ["r²SCAN single point, 9 runs (30 atoms): from 24 s (144 k-points, light settings) to 3.4 min (144 k-points, spin-polarised, light settings) on 4 vCPUs, summing to 13 min.", "r²SCAN single point, 4 runs (spin-polarised, light settings): from 27 s to 81 s (both of those: 30 atoms, 144 k-points) on 16 vCPUs (AMD EPYC), summing to 3.7 min.", "r²SCAN relaxation (30 atoms, 144 k-points, 6 steps): 4 s on one H100 GPU.", "r²SCAN single point with band energies (30 atoms, 144 k-points, bands at 64 k-points): 4 s on one H100 GPU.", "Together these used 1.9 vCPU-hours and 8 s of an H100."]}}